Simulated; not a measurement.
{"formula": "Sb2SeS2", "space_group": "Pnma", "property": "point defect", "of": {"defect": "S vacancy", "site": ["S", "4c", 0.3635, 0.25, 0.7662]}, "method": {"name": "HSE06 supercell at one k-point, with the atoms held where r²SCAN+rVV10 left them after a search in PBEsol, and corrected for its size", "program": "VASP 6.6.1, with our DFT code for the band gap and the permittivities, our DFT code for the step to the valence-band top, and pydefect 0.10.1 for the correction", "known_error": "Seven anion vacancies' levels were 0.5 eV from measured ones on average. Any check of this hybrid's levels against measurement, here or in the notes, used r²SCAN's step from the supercell's highest filled level to the valence-band top. None was repeated with the hybrid's own step, which is used here. That step is calculated in our DFT code, and is taken to be the same in VASP."}, "notes": ["The remaining notes are on the crystal's structure and ground state.", "Without spin–orbit coupling, a narrow gap in r²SCAN+rVV10 of a compound of Sb, Te, Hg or Tl can be too wide as well as too narrow."], "caution": "Some of these results are doubtful; see the notes after them.", "structure": {"cell": {"a": 8.658, "b": 5.49, "c": 11.823}, "sites": [["Sb", "4c", 0.138, 0.25, 0.2345], ["Sb", "4c", 0.1504, 0.25, 0.9054], ["Se", "4c", 0.3411, 0.25, 0.0732], ["S", "4c", 0.3635, 0.25, 0.7662], ["S", "4c", 0.4018, 0.25, 0.3962]], "relaxed_in": "r²SCAN+rVV10", "starting_structure": "a calculated one from the Alexandria database"}, "values": {"host_band_gap_eV": 0.74, "stable_charges": [0], "transition_levels": []}, "ground_state": {"method": "r²SCAN+rVV10", "program": "our DFT code", "energy_above_hull_meV_per_atom": 89, "magnetic_order": "none"}, "notes_on_the_results": {"notes": ["By its imaginary polar vibration the perfect crystal would distort at 0 K, and these numbers are for the undistorted form.", "Charges from +2 to −2 were calculated, in a supercell of 60 atoms whose images lie 10.3 Å apart. There, at one mean-value k-point, away from Γ, VASP relaxed 15 defect structures with PBEsol, and then, with r²SCAN+rVV10, the best at each charge that the defect held. A relaxation stops, often at its first step in the second functional, once it is predicted to gain under 4 meV more in the first or 8 meV in the second, and that gain is counted. One that runs out of steps may have up to 50 meV left. The size correction (after Kumagai and Oba) uses a static permittivity taken as 24 to over 200 by axis. In our DFT code's perturbation theory with r²SCAN a polar vibration is imaginary, at 111i cm⁻¹, so the crystal has no static permittivity of its own, and that vibration is taken as real and very soft. Of two sites it is on the one that is lowest at a charge of +2, by 0.36 eV in PBEsol. Its other charges were started only there, and on another site its levels may differ.", "VASP then ran HSE06 on five of the defect's structures and on the perfect cell, with the atoms held. Those are the states that were stable in r²SCAN or might become so, and the hybrid hasn't tested any other charge. The valence-band top is the perfect cell's highest level, moved by HSE06's own step from its k-point to the true top, and the gap of 0.7 eV is HSE06's by our DFT code. These values leave out spin–orbit coupling, which narrows the ground state's gap by 0.02 eV. The step from the perfect cell's highest filled level to the valence-band top is 0.70 eV, by two HSE06 runs in our DFT code on r²SCAN+rVV10's structures: the perfect supercell at its one k-point, and the crystal's own cell on a k-mesh. Having only one k-point shifts that level, usually downwards through the exact exchange, and counting the step from it cancels that error.", "The defect is neutral at every Fermi level, with no level found in the gap. No positive state was found to be stable in the gap (though the crossing (+2/0) lies only 0.10 eV inside the valence band). No negative state was found to be stable in the gap (though the crossing (0/−1) lies only 0.06 eV inside the conduction band).", "Counting from the valence-band top, the study from r²SCAN+rVV10's energies, in the same gap, has (+2/0) at 0.07 eV; (0/−1) at 0.68 eV.", "At a charge of 0, its 3 nearest Sb (at first 2.47 to 2.77 Å away) move by 0.1 to 0.6 Å inwards.", "The remaining notes are on the crystal's structure and ground state.", "Another structure of this formula, one built by analogy with a form of Sb₂Te₂Se, in space group R-3m, whose strongest bonds, judged by their lengths, form layers, lies 13 meV per atom below the crystal."]}, "run_times": {"this_property": ["Our DFT code, r²SCAN single point (20 atoms, 24 k-points): 18 s on 4 vCPUs (Intel Xeon 6975P-C).", "Our DFT code, r²SCAN single point (20 atoms, 80 k-points): 13 s on 16 vCPUs (AMD EPYC).", "Our DFT code, r²SCAN single point with band energies (20 atoms, 54 k-points, bands at 79 k-points): 18 s on 16 vCPUs (AMD EPYC).", "Our DFT code, r²SCAN single point with band energies, 4 runs (20 atoms, 54 k-points): from 18 s (bands at 4 k-points) to 44 s (bands at 35 k-points) on 4 vCPUs, summing to 2.1 min.", "Our DFT code, HSE06 single point with band energies (20 atoms, 32 k-points, bands at 3 k-points): 3.2 min on 32 vCPUs (AMD EPYC).", "Our DFT code, r²SCAN DFPT Γ-point phonons, permittivity and Born charges with their ground state (20 atoms, 80 k-points, 400-point k-mesh for the density and further k-points of its own for the field's response): 4.5 min on 16 vCPUs (AMD EPYC).", "pydefect, finite-size charge corrections, 20 runs: 2 to 5 s each on 4 vCPUs, summing to 66 s.", "Our DFT code, HSE06 single point of the perfect supercell for the step to the valence-band top (60 atoms, 1 k-point): 17 s on 16 vCPUs (Intel Xeon).", "Our DFT code, HSE06 single point with band edges for the step to the valence-band top (20 atoms, 45 k-points): 35 s on 16 vCPUs (Intel Xeon).", "Its runs, timed or not, include those on the perfect crystal, and the semilocal search for the defect's structures."]}}